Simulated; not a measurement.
{"formula": "YAlO3", "space_group": "Pnma", "property": "the elastic constants, and the bulk, shear and Young's moduli", "method": {"name": "small strains, starting from the crystal as relaxed in r²SCAN", "program": "our DFT code", "run_in": "r²SCAN", "as_run": ["Our DFT code strained the relaxed crystal, in r²SCAN."], "in_general": "The cell is strained slightly along each independent direction, its atoms are relaxed, and the elastic constants are read from the stresses, in the ground state's own method and magnetic order. The moduli are Hill's means for a dense polycrystal at 0 K. They say how a perfect crystal gives at first, and nothing of when it yields or breaks. Our DFT code, VASP or ABINIT gives the forces and stresses, and our own scripts fit the constants to them. Outside our DFT code they also relax the atoms, and they correct VASP's stress for its cutoff."}, "notes": ["Our DFT code strained the relaxed crystal, in r²SCAN."], "structure": {"cell": {"a": 5.326, "b": 7.378, "c": 5.18}, "sites": [["Y", "4c", 0.0528, 0.25, 0.4879], ["Al", "4a", 0, 0, 0], ["O", "4c", 0.4783, 0.25, 0.584], ["O", "8d", 0.2066, 0.5443, 0.7063]], "relaxed_in": "r²SCAN", "starting_structure": "a calculated one from the Materials Project"}, "values": {"bulk_modulus_in_GPa": 210, "shear_modulus_in_GPa": 125, "Young's_modulus_in_GPa": 314}, "notes_on_the_results": {"notes": ["Elastic constants in GPa (atoms relaxed under strains of about 1%, x along a and y in the plane of a and b): C₁₁ = 317, C₁₂ = 138, C₁₃ = 131, C₂₂ = 358, C₂₃ = 147, C₃₃ = 389, C₄₄ = 147, C₅₅ = 106, C₆₆ = 170.", "A polycrystal, by Hill's mean: bulk modulus 210 GPa, shear modulus 125 GPa, Young's modulus 314 GPa, Poisson's ratio 0.25."]}, "run_times": {"this_calculation": ["Our DFT code, r²SCAN relaxation in a fixed cell for the elastic constants, 7 runs (20 atoms, 96 k-points): from 10 s (1 step) to 53 s (4 steps) on 4 vCPUs, summing to 3.6 min."]}}